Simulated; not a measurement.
{"formula": "CsCuPdF5", "space_group": "Imma", "property": "magnetic ground state among collinear orders", "method": {"name": "r²SCAN", "program": "dft", "known_error": "On insulators without a U in our tests, it told rightly whether a magnet has a net moment or is an antiferromagnet in 124 of 135, missed measured ordered moments by 0.4 μB on average, and gave an order to 9 of 22 that really have none. Its competing phases and elements may have used any of our builds. Put on one zero, their energies agreed within 0.13 meV per atom in nine of ten, but about one magnetic run in fifty ended in another state."}, "notes": ["The moments are spins alone, and a site's is that within a sphere whose radius is about 0.4 of its atom's shortest bond."], "caution": "Some of these results are doubtful; see the notes after them.", "values": {"magnetic_order": "antiferromagnetic", "kind_of_order_is_decided_in_this_method": true, "net_moment_μB_per_formula_unit": 0.0, "site_moments_μB": {"Cu": [0.76, -0.76]}, "list_of_orders": [{"order": "the ground state's order (spins opposed in all of the Cu–Cu pairs at 3.67 Å, all at 6.36 Å and none at 6.63 Å)", "energy_meV_per_magnetic_atom": -24}, {"order": "spins opposed in all of the Cu–Cu pairs at 3.67 Å, none at 6.36 Å and none at 6.63 Å", "energy_meV_per_magnetic_atom": -24}, {"order": "spins opposed in half of the Cu–Cu pairs at 3.67 Å, half at 6.36 Å and none at 6.63 Å", "energy_meV_per_magnetic_atom": -9.8}, {"order": "spins opposed in half of the Cu–Cu pairs at 3.67 Å, half at 6.36 Å and all at 6.63 Å", "energy_meV_per_magnetic_atom": -9.2}, {"order": "parallel spins", "energy_meV_per_magnetic_atom": 0}]}, "structure": {"cell": {"a": 6.702, "b": 7.313, "c": 10.819}, "sites": [["Cs", "4e", 0, 0.25, 0.6043], ["Cu", "4a", 0, 0, 0], ["Pd", "4c", 0.25, 0.25, 0.25], ["F", "4e", 0, 0.25, 0.944], ["F", "16j", 0.2268, 0.0594, 0.1219]], "relaxed_in": "r²SCAN", "starting_structure": "a calculated one, made by putting other elements into a structure from the Materials Project or the Crystallography Open Database and relaxing it with the learned potential PET-OMat"}, "ground_state": {"method": "r²SCAN", "program": "dft", "energy_above_hull_meV_per_atom": 12}, "notes_on_the_results": {"notes": ["By their coarse meshes of k-points, the list's energies can be several meV off.", "Spins are opposed in all of the Cu–Cu pairs at 3.66 Å. The spins form alternating (011) layers, 3.0 Å apart. The pairs that F bridges at over 140° are Cu–F–Cu at 3.66 Å (143°), all opposed.", "This is the lowest state found from 13 collinear starts. The list's distances and energies, per Cu, are from rougher runs with fewer k-points, on the structure relaxed from parallel spins. With the two compared states relaxed and with the full k-points, this state lies 28 meV per Cu below parallel spins. The list leaves out further states, from +1.4 up.", "Without a U, the gap in r²SCAN of a compound with moments on an open d shell can be several times too narrow."]}}